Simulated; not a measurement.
{"subject": "A step of wet etching: the Si–C bond of SiF–CH₂ at a corner of the cage Si₄(CH₂)₆, whose other corners bear H, attacked in water by F⁻, with 3 further water molecules", "context": "The cluster is a free molecule that stands for one site of SiC, with no lattice to hold it. The etchant is met in ammonium fluoride and buffered HF. Clusters and etchants are crossed systematically, so this needn't be a workable etch, and one step's rate isn't a film's etch rate.", "cluster_smiles": "F[Si:1]12C[SiH]3C[SiH](C[SiH](C3)[CH2:2]1)C2", "etchant_smiles": "[F-:3]", "numbered_atoms": "1 is the centre, 2 leaves it, and 3 or an atom like it attacks. Protons on N, O, S and halogens are free to move, so the names are of the starting forms.", "total_charge": -1, "method": {"search": "A learned potential (OrbMol-v2), with a correction for the solvent that we fitted to DFT, searched at random for the complexes, intermediates and saddles, with protons passing directly or by way of the other molecules. It kept only paths on which the named etchant breaks the named bond, though a water may bind the centre too, and which leave the cluster's other bonds whole. So an attack by another of the molecules, on another bond or on a capping group may be faster. Most of that search ran on a quicker network that we taught to copy the potential, which then refined the lowest. All structures are closed shells, so no path by way of radicals, or of the solid's own electrons and holes, was searched.", "structures_and_vibrations": "B3LYP-D4 in PySCF, in a C-PCM continuum of water with SMD's radii (but at least 2 Å for metals), then converged the lowest candidates, followed each saddle downhill to both its ends by relaxations in short steps, and gave the vibrations, by differences of its forces. Its basis is def2-SVP on H to F, and def2-TZVP on heavier atoms without the main groups' f functions, with diffuse functions on N, chalcogens and halogens. Every structure, vibration and energy here is from DFT or beyond. ", "energies": "Final energies are single points by PySCF, in the def2-TZVPD basis with density fitting, in SMD's continuum of water at 25 °C, with SMD18's radii for Br and I and at least 2 Å for each metal. Elements past Kr have def2's scalar-relativistic core potentials, and there is no other relativity, no spin–orbit coupling and no counterpoise correction. The second continuum is C-PCM, with 1.2 times the van der Waals radii (1.32 Å for H, and at least 2.4 Å for metals) and no surface tensions. The values in a vacuum are on the same structures. There most ions with two or more negative charges don't bind their last electrons, which only the basis holds in. CCSD(T) is a composite estimate of its basis limit in a vacuum, with ωB97M-V's solvation energy added: Hartree–Fock in quadruple zeta, MP2's correlation extrapolated from triple and quadruple zeta (both by PySCF), and Psi4's DLPNO-CCSD(T) less its local MP2 in triple zeta, with its normal cut-offs, but for a tight one on pairs and looser ones on triples. The bases are jun-cc-pV(n+d)Z for H, B to F and Al to Cl, cc-pwCVnZ for the d block, and aug-cc-pwCVnZ less its highest diffuse shell for the heavier p block, with core potentials from Cu on. The d block's outer cores and the heavier p block's d shells are correlated, and other cores are frozen. On 14 small reactions of ours, the local approximation was 0.014 eV (0.6% of their mean size) from canonical CCSD(T) on average, and at most 0.04 eV (3%), and bound every complex a little too weakly.", "charges_and_bond_orders": "Charges, Wiberg's bond orders (both in intrinsic atomic orbitals) and frontier levels are ωB97M-V's in SMD. Atoms are numbered by their lines in that point's own structure, and angles are in degrees.", "free_energies": "A free energy adds to each method's energy the zero-point and thermal terms of a rigid rotor and harmonic oscillator, with Grimme's free-rotor entropy for soft modes, at 1 mol/L. Each state is the lowest arrangement that was found for it, with no symmetry number or entropy of conformers, so values are for one bond. Changes of conformer and of hydrogen bonds, the moves of protons away from an intermediate's centre or within the reactants' and products' complexes, and a metal's uptake of water are all taken to be fast.", "barriers_and_rates": "The barrier is the largest rise in free energy along the path, from the separate reactants, their complex, or any intermediate that is reached before that rise's top. B3LYP-D4, with estimated thermal terms, judges which minima off the path are so reached. But where such a minimum seemed deep enough to raise the barrier, and its way in lay within about 30 kJ/mol of that top, ωB97M-V at 25 °C settles it for all methods. Every method's barrier is along the path that is lowest by ωB97M-V, which needn't be its own lowest. Rates are Eyring's, with no tunnelling or recrossing. The continuum is that of pure water at 25 °C at every temperature, which is a rough stand-in for a hot or concentrated bath, and its own entropy is counted in the energy. Bringing molecules together costs a gas's entropy here, so a barrier from the separate reactants probably grows too fast with temperature, by roughly 15 kJ/mol in 100 K, and these rates give no reliable activation energy."}, "known_errors": "These calculations missed their check against measurements, in every method. On 31 measured rates of molecules in water, ωB97M-V's barriers are 13 kJ/mol (17%) off on average, which is over a hundredfold in rate. It orders 49 of 53 clearly different pairs of molecules' rates rightly, but its differences are about as far off as the measured ones are large. Against 19 etch rates of Si, Ge and their compounds, each taken as one site's barrier, it's 27 kJ/mol (30%) off, and orders only 16 of 21 clear pairs rightly, so it doesn't predict selectivities. Its 22 activation energies are 30 kJ/mol (51%) too low on average. No molecule tested an oxidation, fluoride's attack on Si, or any bond of Si or Ge but Si–O, and nothing tested HfO₂, ZrO₂, a low-k film or any III–V compound but AlN. In our own tests, three new searches in place of the one, with an earlier and less thorough way of following them up, moved 102 barriers by 4 kJ/mol (6%) on average, 13 of them by over 10, and by at most 26. Converging and vibrating the structures again in a triple-zeta basis on every atom moved 21 smaller cases' barriers by 1.2 kJ/mol (1.4%) on average, and by at most 4. The forces leave out the grid's response. Adding it, on a finer grid, moved 34 structures' free energies by 0.3 kJ/mol on average (0.4% of a typical barrier), and by at most 3.", "separate_reactants": {"about": "The zero of every level is the cluster alone at 1 mol/L, and the etchant together with its waters at 1 mol/L, each in the continuum.", "cluster": {"centre": "Si2", "centre's_charge": 1.64, "centre's_neighbours": [{"atoms": "Si2–C10", "group": "CH₂(Si), which leaves", "length_ang": 1.858, "bond_order": 0.82, "charge": -1.11}, {"atoms": "Si2–F1", "group": "F", "length_ang": 1.646, "bond_order": 0.62, "charge": -0.59, "hydrogen_bonds_accepted": 0, "angle_from_the_leaving_atom": 109}, {"atoms": "Si2–C3", "group": "CH₂(Si)", "length_ang": 1.858, "bond_order": 0.82, "charge": -1.11, "angle_from_the_leaving_atom": 110}, {"atoms": "Si2–C11", "group": "CH₂(Si)", "length_ang": 1.858, "bond_order": 0.82, "charge": -1.11, "angle_from_the_leaving_atom": 110}], "highest_filled_eV": -9.759, "lowest_empty_eV": 0.797}, "etchant_with_its_waters": {"molecules": "F⁻ + 3 H₂O", "highest_filled_eV": -11.043, "imaginary_modes_counted_as_real_per_cm": ["44i"]}}, "mechanism": "associative: the centre takes a new group, and the bond breaks afterwards", "lowest_path_found": [{"point": "the reactants' complex", "molecules": "Si₄C₆H₁₅F + F⁻ + 3 H₂O", "free_energy_at_25_C_kJ_per_mol": {"ωB97M-V": 35.8, "PBE0-D3(BJ)": 34.9, "r²SCAN-D4": 33.3, "LC-ωPBE-D3(BJ)": 37.2, "ωB97M-V in C-PCM": 47.5}, "energy_without_thermal_terms_by_ωB97M-V_kJ_per_mol": -26.3, "centre": "Si2", "centre's_charge": 1.62, "centre's_neighbours": [{"atoms": "Si2–C10", "group": "CH₂(Si), which leaves", "length_ang": 1.856, "bond_order": 0.83, "charge": -1.11}, {"atoms": "Si2–F1", "group": "F", "length_ang": 1.652, "bond_order": 0.6, "charge": -0.57, "hydrogen_bonds_accepted": 1, "angle_from_the_leaving_atom": 109}, {"atoms": "Si2–C3", "group": "CH₂(Si)", "length_ang": 1.856, "bond_order": 0.83, "charge": -1.1, "angle_from_the_leaving_atom": 110}, {"atoms": "Si2–C11", "group": "CH₂(Si)", "length_ang": 1.856, "bond_order": 0.83, "charge": -1.1, "angle_from_the_leaving_atom": 110}], "imaginary_modes_counted_as_real_per_cm": ["10i"]}, {"point": "saddle 1", "what": "Between the two ends of its descents, Si2–F12 forms.", "unstable_mode_per_cm": "127i", "that_mode_mostly_changes": ["Si2–F12"], "free_energy_at_25_C_kJ_per_mol": {"ωB97M-V": 95.0, "PBE0-D3(BJ)": 102.7, "r²SCAN-D4": 93.7, "LC-ωPBE-D3(BJ)": 107.2, "ωB97M-V in C-PCM": 92.4}, "energy_without_thermal_terms_by_ωB97M-V_kJ_per_mol": 26.3, "centre": "Si2", "centre's_charge": 1.6, "centre's_neighbours": [{"atoms": "Si2–C10", "group": "CH₂(Si), which leaves", "length_ang": 1.882, "bond_order": 0.8, "charge": -1.08}, {"atoms": "Si2–F1", "group": "F", "length_ang": 1.68, "bond_order": 0.57, "charge": -0.58, "hydrogen_bonds_accepted": 1, "angle_from_the_leaving_atom": 118}, {"atoms": "Si2–C3", "group": "CH₂(Si)", "length_ang": 1.934, "bond_order": 0.71, "charge": -1.1, "angle_from_the_leaving_atom": 99}, {"atoms": "Si2–C11", "group": "CH₂(Si)", "length_ang": 1.881, "bond_order": 0.81, "charge": -1.08, "angle_from_the_leaving_atom": 119}, {"atoms": "Si2–F12", "group": "F", "length_ang": 2.129, "bond_order": 0.25, "charge": -0.7, "hydrogen_bonds_accepted": 1, "angle_from_the_leaving_atom": 85}]}, {"point": "intermediate 1", "what": "an adduct", "molecules": "Si₄C₆H₁₅F₂⁻ + 3 H₂O", "free_energy_at_25_C_kJ_per_mol": {"ωB97M-V": 90.5, "PBE0-D3(BJ)": 98.6, "r²SCAN-D4": 89.3, "LC-ωPBE-D3(BJ)": 103.7, "ωB97M-V in C-PCM": 87.6}, "energy_without_thermal_terms_by_ωB97M-V_kJ_per_mol": 21.5, "centre": "Si2", "centre's_charge": 1.61, "centre's_neighbours": [{"atoms": "Si2–C10", "group": "CH₂(Si), which leaves", "length_ang": 1.893, "bond_order": 0.78, "charge": -1.09}, {"atoms": "Si2–F1", "group": "F", "length_ang": 1.698, "bond_order": 0.55, "charge": -0.59, "hydrogen_bonds_accepted": 1, "angle_from_the_leaving_atom": 119}, {"atoms": "Si2–C3", "group": "CH₂(Si)", "length_ang": 1.957, "bond_order": 0.69, "charge": -1.1, "angle_from_the_leaving_atom": 98}, {"atoms": "Si2–C11", "group": "CH₂(Si)", "length_ang": 1.892, "bond_order": 0.79, "charge": -1.08, "angle_from_the_leaving_atom": 120}, {"atoms": "Si2–F12", "group": "F", "length_ang": 1.953, "bond_order": 0.33, "charge": -0.67, "hydrogen_bonds_accepted": 1, "angle_from_the_leaving_atom": 87}]}, {"point": "saddle 2", "what": "Between the two ends of its descents, Si2–C10 breaks, H35 moves from O15 to C10 and H36 moves from O13 to O15.", "unstable_mode_per_cm": "320i", "that_mode_mostly_changes": ["C10–H35", "Si2–C10"], "free_energy_at_25_C_kJ_per_mol": {"ωB97M-V": 164.7, "PBE0-D3(BJ)": 169.3, "r²SCAN-D4": 155.2, "LC-ωPBE-D3(BJ)": 187.0, "ωB97M-V in C-PCM": 159.1}, "energy_without_thermal_terms_by_ωB97M-V_kJ_per_mol": 111.5, "centre": "Si2", "centre's_charge": 1.79, "centre's_neighbours": [{"atoms": "Si2–C10", "group": "CH₂(Si), which leaves", "length_ang": 2.978, "bond_order": 0.1, "charge": -1.21}, {"atoms": "Si2–F1", "group": "F", "length_ang": 1.664, "bond_order": 0.58, "charge": -0.62, "hydrogen_bonds_accepted": 0, "angle_from_the_leaving_atom": 171}, {"atoms": "Si2–C3", "group": "CH₂(Si)", "length_ang": 1.854, "bond_order": 0.83, "charge": -1.12, "angle_from_the_leaving_atom": 83}, {"atoms": "Si2–C11", "group": "CH₂(Si)", "length_ang": 1.853, "bond_order": 0.83, "charge": -1.11, "angle_from_the_leaving_atom": 83}, {"atoms": "Si2–F12", "group": "F", "length_ang": 1.64, "bond_order": 0.61, "charge": -0.57, "hydrogen_bonds_accepted": 1, "angle_from_the_leaving_atom": 74}], "other_changing_bonds": [{"atoms": "C10–H35", "length_ang": 1.753, "bond_order": 0.2}, {"atoms": "O15–H35", "length_ang": 1.053, "bond_order": 0.65}]}, {"point": "the products' complex", "molecules": "Si₄C₆H₁₇OF₂⁻ + 2 H₂O", "free_energy_at_25_C_kJ_per_mol": {"ωB97M-V": -28.7, "PBE0-D3(BJ)": -10.2, "r²SCAN-D4": -30.3, "LC-ωPBE-D3(BJ)": -10.0, "ωB97M-V in C-PCM": -34.1}, "energy_without_thermal_terms_by_ωB97M-V_kJ_per_mol": -102.1, "centre": "Si2", "centre's_charge": 1.74, "centre's_neighbours": [{"atoms": "Si2–C10", "group": "CH₃(Si), which leaves", "length_ang": 4.222, "bond_order": 0, "charge": -0.9}, {"atoms": "Si2–F1", "group": "F", "length_ang": 1.765, "bond_order": 0.45, "charge": -0.67, "hydrogen_bonds_accepted": 0}, {"atoms": "Si2–C3", "group": "CH₂(Si)", "length_ang": 1.884, "bond_order": 0.76, "charge": -1.11}, {"atoms": "Si2–C11", "group": "CH₂(Si)", "length_ang": 1.884, "bond_order": 0.77, "charge": -1.11}, {"atoms": "Si2–F12", "group": "F", "length_ang": 1.807, "bond_order": 0.4, "charge": -0.64, "hydrogen_bonds_accepted": 1}, {"atoms": "Si2–O13", "group": "OH", "length_ang": 1.711, "bond_order": 0.68, "charge": -0.88, "hydrogen_bonds_accepted": 1}]}], "barrier": {"at_25_C_kJ_per_mol": {"ωB97M-V": 164.7, "PBE0-D3(BJ)": 169.3, "r²SCAN-D4": 155.2, "LC-ωPBE-D3(BJ)": 187.0, "ωB97M-V in C-PCM": 159.1}, "range_over_the_methods_kJ_per_mol": 31.8, "that_range_as_percent_of_ωB97M-V's_barrier": 19, "by_ωB97M-V_it_runs": "from the separate reactants to saddle 2", "its_parts_by_ωB97M-V_kJ_per_mol": {"energy_in_a_vacuum": 20.2, "the_continuum": 91.2, "zero_point_energy": -1.4, "thermal_enthalpy": 0.2, "minus_T_times_entropy": 54.4}, "the_same_rise_by_the_structures'_B3LYP-D4_kJ_per_mol": 185.9}, "rates": [{"celsius": 25, "barrier_by_ωB97M-V_kJ_per_mol": 164.7, "log10_of_the_rate_per_second_with_1_mol_per_L_of_etchant": {"ωB97M-V": -16.1, "PBE0-D3(BJ)": -16.9, "r²SCAN-D4": -14.4, "LC-ωPBE-D3(BJ)": -20.0, "ωB97M-V in C-PCM": -15.1}, "log10_of_the_dilute_rate_constant_from_the_separate_reactants_by_ωB97M-V_L_per_mol_s": -16.1}, {"celsius": 80, "barrier_by_ωB97M-V_kJ_per_mol": 174.8, "log10_of_the_rate_per_second_with_1_mol_per_L_of_etchant": {"ωB97M-V": -13.0, "PBE0-D3(BJ)": -13.7, "r²SCAN-D4": -11.6, "LC-ωPBE-D3(BJ)": -16.3, "ωB97M-V in C-PCM": -12.1}}], "net_reaction": {"about": "That bond's reaction with the neutral reagent, between separate molecules in the continuum with no explicit water, each at 1 mol/L but for water, which is pure. Against eight measured equilibria, ωB97M-V's net reactions are 28 kJ/mol (109%) too favourable for the four in which HF replaces a borate's OH, and 6 (47%) off on average for the rest. Against the NBS tables (Wagman et al., J. Phys. Chem. Ref. Data 11, Suppl. 2, 1982), ωB97M-V in SMD hydrates a lone HF 14 kJ/mol (43%) too weakly, and a water 4 kJ/mol (16%) too strongly, which by itself makes the side with HF too high.", "smiles": "F + F[Si]12C[SiH]3C[SiH](C[SiH](C3)C1)C2 >> C[SiH]1C[SiH]2C[SiH](C1)C[Si](F)(F)C2", "free_energy_at_25_C_kJ_per_mol": {"ωB97M-V": -96.4, "PBE0-D3(BJ)": -88.4, "r²SCAN-D4": -104.1, "LC-ωPBE-D3(BJ)": -86.2, "CCSD(T)": -95.2, "ωB97M-V in C-PCM": -96.0}, "energy_without_thermal_terms_by_ωB97M-V_kJ_per_mol": -130.9}, "other_saddles_or_held_points": {"about": "These are the structures' own B3LYP-D4 energies, with no thermal terms, above the reactants' complex. None is on the paths above.", "list": [{"between": ["the reactants' complex", "an adduct"], "is_a_saddle": true, "energy_kJ_per_mol": 98.3, "changing_bonds_ang": ["F–Si 1.76", "Si–O 1.97", "F–H 1.40", "O–H 1.04"]}, {"between": ["the products' complex", "an intermediate with the bond broken and a new group on the centre"], "is_a_saddle": true, "energy_kJ_per_mol": 144.8, "changing_bonds_ang": ["C–H 1.62", "O–H 1.10"]}]}, "starts_in_the_search": 7520, "series": ["SiR with three bridges to the cage Si₄(CH₂)₆, in which what changes is the group R on the centre", "SiF–CH₂ at a corner of the cage Si₄(CH₂)₆, whose other corners bear H with each etchant"], "structures_ang": {"the separate cluster": ["F -3.468 0.447 -0.108", "Si -1.836 0.236 -0.058", "C -1.238 0.549 1.673", "Si 0.632 0.317 1.767", "C 1.438 1.512 0.562", "Si 0.841 1.219 -1.195", "C 1.242 -0.551 -1.679", "Si 0.433 -1.781 -0.512", "C 1.037 -1.439 1.234", "C -1.433 -1.506 -0.560", "C -1.033 1.433 -1.230", "H -1.727 -0.148 2.376", "H -1.493 1.578 1.983", "H 1.106 0.569 3.158", "H 1.208 2.550 0.862", "H 2.535 1.391 0.603", "H 1.480 2.182 -2.137", "H 0.897 -0.739 -2.712", "H 2.337 -0.697 -1.665", "H 0.751 -3.181 -0.916", "H 0.570 -2.155 1.934", "H 2.130 -1.595 1.282", "H -1.803 -1.703 -1.581", "H -1.923 -2.222 0.123", "H -1.286 2.470 -0.946", "H -1.399 1.264 -2.257"], "the reactants' complex": ["F 0.972 -2.041 -1.328", "Si -0.092 -0.984 -0.635", "C -1.803 -1.688 -0.776", "Si -3.053 -0.508 -0.001", "C -2.586 -0.257 1.801", "Si -0.852 0.446 1.968", "C -0.780 2.082 1.048", "Si -1.207 1.867 -0.769", "C -2.936 1.142 -0.891", "C 0.006 0.639 -1.530", "C 0.358 -0.749 1.150", "F 4.380 -0.293 -0.386", "O 3.196 1.859 0.423", "O 3.693 -2.335 1.060", "O 3.364 -1.030 -2.664", "H -2.062 -1.847 -1.838", "H -1.856 -2.665 -0.264", "H -4.428 -1.075 -0.116", "H -3.308 0.431 2.277", "H -2.647 -1.222 2.336", "H -0.489 0.628 3.403", "H -1.492 2.790 1.508", "H 0.228 2.522 1.145", "H -1.128 3.171 -1.489", "H -3.662 1.849 -0.452", "H -3.206 1.008 -1.954", "H 1.029 1.047 -1.467", "H -0.239 0.500 -2.598", "H 1.378 -0.336 1.234", "H 0.334 -1.716 1.683", "H 3.637 1.019 0.108", "H 2.250 1.658 0.417", "H 3.944 -1.539 0.512", "H 2.759 -2.200 1.276", "H 2.527 -1.440 -2.391", "H 3.771 -0.734 -1.804"], "saddle 1": ["F -1.556 2.071 0.073", "Si -0.494 0.855 -0.393", "C -1.875 -0.498 -0.452", "Si -1.311 -2.211 -0.942", "C -0.513 -2.136 -2.643", "Si 0.838 -0.834 -2.637", "C 2.126 -1.302 -1.348", "Si 1.371 -1.516 0.362", "C 0.005 -2.798 0.265", "C 0.614 0.105 0.930", "C 0.062 0.816 -2.190", "F 0.811 2.531 -0.254", "O 0.996 3.692 1.988", "O -2.564 1.993 2.716", "O -0.034 2.070 3.894", "H -2.353 -0.558 0.543", "H -2.659 -0.171 -1.160", "H -2.456 -3.177 -0.959", "H -0.098 -3.124 -2.908", "H -1.268 -1.873 -3.405", "H 1.485 -0.741 -3.982", "H 2.619 -2.244 -1.650", "H 2.907 -0.521 -1.309", "H 2.429 -1.946 1.328", "H 0.408 -3.773 -0.062", "H -0.436 -2.937 1.269", "H -0.007 -0.123 1.815", "H 1.413 0.790 1.247", "H -0.829 0.938 -2.833", "H 0.762 1.630 -2.422", "H 0.938 3.229 1.089", "H 1.933 3.901 2.111", "H -2.318 2.029 1.774", "H -1.696 2.000 3.181", "H 0.350 1.191 3.757", "H 0.400 2.644 3.208"], "intermediate 1": ["F -1.686 1.975 0.078", "Si -0.470 0.886 -0.391", "C -1.774 -0.571 -0.461", "Si -1.132 -2.254 -0.945", "C -0.334 -2.150 -2.645", "Si 0.940 -0.773 -2.636", "C 2.247 -1.167 -1.342", "Si 1.500 -1.423 0.366", "C 0.209 -2.780 0.263", "C 0.655 0.150 0.941", "C 0.069 0.831 -2.203", "F 0.592 2.518 -0.245", "O 0.629 3.752 2.021", "O -2.793 1.736 2.649", "O -0.310 2.028 3.904", "H -2.254 -0.656 0.532", "H -2.575 -0.288 -1.171", "H -2.226 -3.279 -0.964", "H 0.136 -3.115 -2.904", "H -1.099 -1.932 -3.412", "H 1.589 -0.653 -3.979", "H 2.793 -2.079 -1.642", "H 2.983 -0.343 -1.301", "H 2.581 -1.800 1.330", "H 0.666 -3.730 -0.068", "H -0.225 -2.947 1.265", "H 0.034 -0.124 1.812", "H 1.417 0.864 1.287", "H -0.833 0.885 -2.840", "H 0.715 1.681 -2.468", "H 0.631 3.277 1.140", "H 1.546 4.030 2.163", "H -2.512 1.805 1.718", "H -1.947 1.817 3.148", "H 0.149 1.185 3.766", "H 0.090 2.642 3.234"], "saddle 2": ["F -1.267 2.765 2.256", "Si -0.624 1.656 1.195", "C -0.723 0.101 2.200", "Si -1.824 -1.265 1.498", "C -3.275 -0.485 0.593", "Si -2.715 0.512 -0.899", "C -1.740 -0.588 -2.046", "Si -0.239 -1.333 -1.166", "C -0.864 -2.337 0.311", "C 0.938 -0.076 -0.657", "C -1.654 1.963 -0.314", "F 0.874 2.321 1.131", "O 4.974 0.524 -0.403", "O 3.529 1.378 1.811", "O 3.274 -0.828 -2.007", "H -1.109 0.385 3.195", "H 0.286 -0.315 2.350", "H -2.330 -2.070 2.652", "H -3.843 0.164 1.285", "H -3.961 -1.283 0.256", "H -3.910 1.082 -1.595", "H -1.396 0.000 -2.916", "H -2.389 -1.395 -2.432", "H 0.284 -2.376 -2.137", "H -0.001 -2.785 0.837", "H -1.501 -3.168 -0.040", "H 0.989 0.905 -1.141", "H 1.470 -0.138 0.297", "H -1.011 2.276 -1.152", "H -2.321 2.813 -0.081", "H 3.384 -1.787 -1.912", "H 5.310 1.267 -0.927", "H 4.007 1.091 0.998", "H 2.639 1.622 1.508", "H 2.361 -0.613 -1.528", "H 4.379 0.018 -1.023"], "the products' complex": ["F -2.253 -0.716 1.008", "Si -0.571 -1.247 0.962", "C 0.109 0.459 1.384", "Si 1.178 1.265 0.063", "C 1.811 0.018 -1.190", "Si 0.386 -0.852 -2.050", "C -0.581 0.458 -2.990", "Si -1.117 1.996 -2.051", "C 0.247 2.584 -0.899", "C -2.722 1.719 -1.134", "C -0.676 -1.815 -0.831", "F 1.099 -1.932 1.058", "O -0.930 -2.336 2.233", "O 0.747 -2.168 4.448", "O 2.966 -1.312 2.825", "H -0.700 1.155 1.655", "H 0.745 0.342 2.278", "H 2.345 1.924 0.732", "H 2.464 -0.720 -0.698", "H 2.410 0.553 -1.948", "H 0.933 -1.813 -3.060", "H 0.085 0.794 -3.807", "H -1.464 0.004 -3.475", "H -1.366 3.079 -3.056", "H 1.001 3.102 -1.522", "H -0.165 3.341 -0.209", "H -3.523 1.436 -1.838", "H -2.622 0.920 -0.386", "H -1.716 -1.821 -1.195", "H -0.313 -2.857 -0.862", "H -3.035 2.641 -0.616", "H -1.858 -2.268 2.502", "H 1.578 -1.849 4.040", "H 0.132 -2.246 3.681", "H 2.308 -1.488 2.110", "H 3.067 -0.348 2.834"]}, "run_times": ["search by a learned potential (OrbMol-v2) plus a model of solvation (36 atoms): 1,495 s on 32 vCPUs (AMD EPYC).", "convergence of saddles, with the descents to their ends, by B3LYP-D4 in C-PCM water, in PySCF, 7 runs (36 atoms): 103 to 2,246 s each on 16 vCPUs (AMD EPYC, Intel Xeon).", "relaxation of the lowest candidates by B3LYP-D4 in C-PCM water, in PySCF, 3 runs (36 atoms): 566 to 1,132 s each on 16 vCPUs (AMD EPYC, Intel Xeon).", "vibrations by B3LYP-D4 in C-PCM water, in PySCF, 6 runs (28 to 36 atoms): 800 to 1,464 s each on 32 vCPUs (AMD EPYC, Intel Xeon).", "def2-TZVPD single points in PySCF, in four functionals in SMD water, and in ωB97M-V also in C-PCM and a vacuum, 7 runs (36 atoms): 1,085 to 1,817 s each on 8 vCPUs (AMD EPYC, Intel Xeon).", "search by a learned potential (OrbMol-v2) plus a model of solvation, 3 runs (10 to 28 atoms): 31 to 337 s each on 16 vCPUs (AMD EPYC, Intel Xeon).", "relaxation of the lowest candidates by B3LYP-D4 in C-PCM water, in PySCF, 2 runs (26 to 28 atoms): 54 to 328 s each on 8 vCPUs (AMD EPYC).", "vibrations by B3LYP-D4 in C-PCM water, in PySCF (26 atoms): 892 s on 16 vCPUs (Intel Xeon).", "relaxation of the lowest candidates by B3LYP-D4 in C-PCM water, in PySCF, 2 runs (2 to 10 atoms): 12 to 149 s each on 4 vCPUs (AMD EPYC, Intel Xeon).", "vibrations by B3LYP-D4 in C-PCM water, in PySCF, 2 runs (2 to 10 atoms): 7 to 75 s each on 4 vCPUs (AMD EPYC, Intel Xeon).", "search by a learned potential (OrbMol-v2) plus a model of solvation (2 atoms): 11 s on 4 vCPUs (AMD EPYC).", "def2-TZVPD single points in PySCF, in four functionals in SMD water, and in ωB97M-V also in C-PCM and a vacuum, 4 runs (2 to 28 atoms): 11 to 842 s each on 4 vCPUs (AMD EPYC, Intel Xeon)."]}